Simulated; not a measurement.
{"formula": "Na3LiCrSbO6", "space_group": "C2", "property": "effective masses", "method": {"name": "r²SCAN+U without spin–orbit coupling or phonons, as the bare bands' conductivity masses, averaged over each edge's carriers at 300 K", "program": "The DFT code and BoltzTraP2 26.3.1"}, "notes": ["A carrier's mass is the harmonic mean over directions.", "The distance to the next band is the least at one k-point, among the states within 0.1 eV of the edge.", "The masses are averaged over magnetic domains.", "The moments are held in their order, which a real crystal may have lost at 300 K. Another order, even of nearly the same energy, can halve or double a heavy mass.", "These masses can depend strongly on the U, and with the same U two codes differed by a quarter in one of our tests. Real carriers in such a crystal may hop as small polarons, which are left out.", "The remaining notes are on the crystal's structure and ground state.", "In our tests on oxides, the gap in r²SCAN with a U missed measured ones by 0.5 eV on average, and was about as often too wide as too narrow.", "r²SCAN+U can choose the wrong magnetic order, or give one to a crystal that really has none."], "caution": "Some of these results are doubtful; see the notes after them.", "structure": {"cell": {"a": 5.267, "b": 9.122, "c": 5.613, "beta": 108.19}, "sites": [["Na", "2a", 0, 0, 0], ["Na", "2a", 0, 0.3152, 0], ["Na", "2a", 0, 0.6654, 0], ["Li", "2b", 0, 0.1591, 0.5], ["Cr", "2b", 0, 0.8268, 0.5], ["Sb", "2b", 0, 0.4925, 0.5], ["O", "4c", 0.2123, 0.6581, 0.7031], ["O", "4c", 0.2443, 0.3385, 0.7043], ["O", "4c", 0.249, 0.982, 0.7045]], "relaxed_in": "r²SCAN+U (U = 1 eV on Cr)", "starting_structure": "a calculated one from the Open Quantum Materials Database"}, "values": {"electron_mass_mₑ": 0.55, "electron_masses_by_direction_mₑ": {"at 6° from a": 0.52, "along b": 0.53, "at 6° from the normal to the ab plane": 0.62}, "electron_density_of_states_mass_mₑ": 0.54, "effective_density_of_conduction_states_at_300_K_per_cm3": 9.9e+18, "distance_to_the_next_conduction_band_of_its_spin_eV": 0.59, "hole_mass_mₑ": 9.2, "hole_masses_by_direction_mₑ": {"along b": 4.4, "at 3° from a": 13, "at 3° from the normal to the ab plane": 41}, "hole_density_of_states_mass_mₑ": 12, "effective_density_of_valence_states_at_300_K_per_cm3": 1e+21, "distance_to_the_next_valence_band_of_its_spin_eV": 0.03}, "ground_state": {"method": "r²SCAN+U", "program": "dft", "energy_above_hull_meV_per_atom": 0, "magnetic_order": "antiferromagnetic"}, "notes_on_the_results": {"notes": ["The magnetic cell is twice as large as the crystal's primitive cell. That folds the bands, so the next band can be the same one, brought from another wavevector."], "on_the_method": {"known_error": "We have no test on magnets or on bands as narrow as its holes', whose masses depend strongly on the functional and the U, and whose real carriers often hop as small polarons."}}, "run_times": {"this_property": ["r²SCAN+U single point with band energies, 5 runs (24 atoms, 144 k-points, spin-polarised): from 71 s (bands at 204 k-points) to 3.6 min (bands at 320 k-points) on 16 vCPUs (Intel Xeon), summing to 11 min.", "BoltzTraP2, band interpolation and Boltzmann transport (24 atoms, 8 bands, 586 irreducible k-points): 14 s on 4 vCPUs (AMD EPYC).", "Together these used 2.9 vCPU-hours."]}}